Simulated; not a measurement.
{"formula": "Sc6WO12", "space_group": "R-3", "property": "point defect", "of": {"defect": "N on O's site", "site": ["O", "18f", 0.0243, 0.1848, 0.8796]}, "method": {"name": "HSE06 supercell at one k-point, with the atoms held where r²SCAN left them after a search in PBEsol, and corrected for its size", "program": "VASP 6.6.1, with our DFT code for the band gap and the permittivities, and pydefect 0.10.1 for the correction", "known_error": "Only two deep acceptors' levels were checked, which were 0.06 and 0.13 eV deeper than measured."}, "notes": ["In such a compound of W, HSE06's gap may be too wide as well as too narrow, and the levels' depths err with it.", "The remaining notes are on the crystal's structure and ground state.", "In a wide-gap oxide of Ti, V, Nb, Ta, Mo or W, the gap in r²SCAN is typically 0 to 15% below the measured edge of absorption, by our tests."], "caution": "Some of these results are doubtful; see the notes after them.", "values": {"host_band_gap_eV": 4.66, "stable_charges": [3, -1], "further_charges_may_be_stable": true, "transition_levels": [{"charges": "+3/-1", "above_valence_band_eV": 1.83, "below_conduction_band_eV": 2.83}]}, "structure": {"cell": {"a": 9.242, "c": 8.728}, "sites": [["Sc", "18f", 0.0331, 0.2498, 0.639], ["W", "3a", 0, 0, 0], ["O", "18f", 0.0243, 0.1848, 0.8796], ["O", "18f", 0.0242, 0.2169, 0.3945]], "relaxed_in": "r²SCAN", "starting_structure": "a calculated one from the Materials Cloud three-dimensional crystals database, as copied in the data set Massive Atomic Diversity"}, "ground_state": {"method": "r²SCAN", "program": "our DFT code", "energy_above_hull_meV_per_atom": 0, "magnetic_order": "none"}, "notes_on_the_results": {"notes": ["Charges from +3 to −1 were calculated, in a supercell of 114 atoms whose images lie 11.1 Å apart. There, at one mean-value k-point, away from Γ, VASP relaxed 16 defect structures with PBEsol, and then, with r²SCAN, the best at each charge that the defect held. A relaxation stops, often at its first step in the second functional, once it is predicted to gain under 4 meV more in the first or 8 meV in the second, and that gain is counted. One that runs out of steps may have up to 50 meV left. The size correction (after Kumagai and Oba) uses a static permittivity of 23 to 34 by axis. Of two sites it is on the one that is lowest at a charge of −1, by 1.08 eV in PBEsol. Its other charges were started only there, and on another site its levels may differ.", "VASP then ran HSE06 on six of the defect's structures and on the perfect cell, with the atoms held. Those are the states that were stable in r²SCAN or might become so, and the hybrid hasn't tested any other charge. The valence-band top is the perfect cell's highest level, moved by r²SCAN's step from its k-point to the true top, and the gap of 4.7 eV is HSE06's by our DFT code. These values leave out spin–orbit coupling, which narrows the ground state's gap by 0.07 eV.", "As the Fermi level rises through the gap, the defect's charge goes from +3 to −1. (+3/−1) lies 1.83 eV above the valence-band top and 2.83 eV below the conduction-band bottom. It takes more than one electron at once (negative U), and there the charge +2 lies 0.34 eV higher, +1 lies 0.52 eV higher and 0 lies 0.45 eV higher.", "Counting from the valence-band top, the study from r²SCAN's energies, in the same gap, has (+3/−1) at 1.66 eV.", "At a charge of −1, it has 1 W at 1.80 Å and 2 Sc at 2.19 to 2.26 Å, where O had 1 W at 1.92 Å and 2 Sc at 2.18 to 2.21 Å. At a charge of +3, it has 2 O at 1.45 to 1.50 Å and 1 Sc at 2.12 Å, where O had 1 W at 1.92 Å and 2 Sc at 2.18 to 2.21 Å (of which 1 Sc is now 3.24 Å away and 1 W is now 3.18 Å away), and lies 1.4 Å off the site.", "At a charge of −1, HSE06 leaves a force of 0.8 eV/Å, net of any in the perfect cell, on an atom, so that state might gain up to some tenths of an eV by relaxing.", "No charge more positive than +3 was calculated, though it may reach one, so a level may be missing. Only the nearest neighbours are listed, so longer bonds may be left out."]}, "run_times": {"this_property": ["Our DFT code, HSE06 single point with band energies (19 atoms, 3×3×3 k-mesh, bands at 6 k-points): 71 s on 16 vCPUs (AMD EPYC).", "Our DFT code, r²SCAN single point with band energies (19 atoms, 100 k-points, bands at 4 k-points): 12 s on 4 vCPUs (AMD EPYC).", "Our DFT code, r²SCAN DFPT Γ-point phonons, permittivity and Born charges with their ground state (19 atoms, 54 k-points, further k-points of its own for the field's response): 31 s on 16 vCPUs (AMD EPYC).", "pydefect, finite-size charge corrections, 30 runs: 2 to 6 s each on 4 vCPUs, summing to 89 s.", "Its runs, timed or not, include those on the perfect crystal, and the semilocal search for the defect's structures."]}}